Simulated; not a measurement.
{"material": "amorphous SiO₂/largely crystalline HfO₂ with an oxide layer of 50% Al and 50% Mg", "family": "dipole layers between amorphous silica and largely crystalline hafnia", "design": {"dopant": "Al", "codopant": "Mg", "share": 50}, "added_cations_1e14_per_cm2": {"Al": 3.63, "Mg": 3.63}, "method": "Learned potentials made this structure. NEP89 quenched the two films, and PET-MAD relaxed them, and then, with every mass set to 25 u, melted the middle of the stack at 5000 K, held it at 3200 K for 4.5 ps, cooled it to 1400 K in 9 ps and then to 100 K, and relaxed it. r²SCAN at 500 eV (PAW, Γ point, dipole correction) then relaxed it for up to 12 steps, towards 0.12 eV/Å. Atoms tagged 0 stayed where the potentials put them, and those tagged 2 moved as one body. The undoped stacks' and crystalline oxides' values were calculated beforehand in the DFT code, with the same PAW files. A threshold shift is the vacuum step of a blank, which is the same stack with a layer of HfO₂, less this stack's.", "check_against_measurements": "This method missed its check: for six elements, differences between mean shifts were 0.32 V off, where 0.25 was allowed and predicting no change gives 0.44. That supports a large change's direction, and not its size. The other quantities are unchecked. Measured with Al alone, in other stacks: +40 mV for each 10¹⁴/cm² (Suarez-Segovia et al., IEEE Electron Device Letters), and +0.12 V for 0.56 nm of its oxide (Zheng et al., IEEE Transactions on Electron Devices, 2022).", "limits": "There is no silicon channel, gate metal or fixed charge, and the layer was put at the interface by hand. The potentials have no explicit long-range electrostatics. PET-MAD's energies favour large dipoles more than r²SCAN's do, so it probably exaggerates differences between layers. The slab's free faces can set its gap. The melt's height is fixed by an assumed volume for each oxide, which the added thickness mostly repeats.", "note": "This is one small glass. Its step scatters from glass to glass by 0.6 to 1.2 V, depending on the layer, so only the mean of many is a prediction. A state's shares are as the DFT code divides it among the atoms, and another division would give other shares.", "zero_of_the_shifts": "The blank only adds HfO₂ to HfO₂, which should shift nothing, yet its vacuum step lies 0.26 ± 0.05 V from that of the stack with no layer, for an unknown cause. So the zero of these shifts is unsure by about that much, and those from the blank were mostly more negative than the measured ones.", "threshold_shift_of_all_cells_V": {"mean": -0.264, "standard_error": 0.083, "cells": 128, "mean_from_the_stack_with_no_layer": 0.0}, "r2SCAN": {"vacuum_step_hafnia_less_silica_eV": -0.824, "slab_gap_eV": 4.43, "highest_filled_state_shares": {"O": 0.96, "Si": 0.0, "Hf": 0.04, "Al": 0.0, "Mg": 0.0}, "lowest_empty_state_shares": {"O": 0.45, "Si": 0.01, "Hf": 0.53, "Al": 0.01, "Mg": 0.01}, "threshold_shift_V": -0.564, "largest_force_left_eV_per_angstrom": 0.1, "dopants": {"Al": {"effective_coordination_number": 4.14, "oxygen_bond_angstrom": 1.787, "share_of_its_oxygens_on_Si": 0.31, "share_of_its_oxygens_on_Hf": 0.69}, "Mg": {"effective_coordination_number": 4.66, "oxygen_bond_angstrom": 2.049, "share_of_its_oxygens_on_Si": 0.61, "share_of_its_oxygens_on_Hf": 0.5}}, "Si_O_Si_bridges": 41, "oxygens_on_one_Si": 14, "O_O_bonds": 0}, "structure_from_the_learned_potentials": {"cell_angstrom": [10.5, 10.5, 28.0], "elements": "O O O Si O O Si Si O O O O O O Si O O Si Si O O O Si O O Si Si Si Si O O O Si Si O O O O O O O O O Si O Si O O O O O O Si Si Si O Si O Si O Si O O Si O Si Si O O O O O O O Hf O O O Hf O O O Hf O O O O Hf Hf Hf O Hf Hf Hf O Hf Hf O Hf O Hf Hf O O O Hf Hf O O O O O Hf O O O Hf O O O Hf Hf O Hf O Hf Hf O O O O O O O O O Hf O O O O O O O O O O O O O O O Al Al O Mg O Al Mg Mg Mg Al", "tags": "001010111011001110000110000011110101011110001100110011000111111100001100212122211211121222112121112111212212211112122212222121111112221122221212111111111111111111", "positions_angstrom": [[1.993, 1.491, 8.833], [4.124, 2.274, 7.436], [7.575, 8.477, 12.172], [9.264, 4.665, 5.912], [8.718, 8.948, 10.016], [5.684, 2.677, 5.404], [4.706, 9.994, 9.514], [5.134, 4.928, 13.198], [7.91, 0.756, 10.254], [8.797, 4.752, 7.466], [10.171, 5.603, 15.242], [0.71, 5.74, 9.517], [2.145, 7.383, 7.896], [10.11, 0.345, 8.588], [7.138, 5.374, 10.794], [10.2, 6.595, 12.312], [3.292, 3.488, 9.852], [0.971, 0.713, 7.825], [4.201, 2.12, 5.83], [4.209, 0.537, 5.468], [8.827, 8.846, 5.921], [4.34, 3.751, 12.378], [8.686, 10.351, 9.155], [0.707, 1.694, 6.542], [6.186, 9.282, 5.901], [2.077, 8.446, 6.663], [9.853, 7.606, 6.231], [4.667, 9.713, 6.289], [3.005, 3.712, 11.448], [6.147, 5.486, 12.043], [1.681, 6.944, 14.006], [6.771, 4.559, 9.4], [0.854, 7.152, 8.86], [8.471, 3.006, 11.072], [7.365, 2.613, 7.535], [2.86, 7.697, 11.724], [4.688, 10.034, 7.877], [3.257, 9.695, 10.215], [0.956, 9.231, 15.909], [0.927, 8.358, 10.005], [1.048, 9.591, 12.176], [10.065, 7.369, 7.857], [2.804, 2.816, 5.257], [7.881, 3.848, 8.453], [5.245, 0.936, 10.081], [6.506, 1.078, 11.103], [1.689, 9.894, 7.268], [1.978, 3.761, 7.534], [9.564, 2.332, 12.03], [7.408, 6.815, 10.178], [3.549, 8.567, 5.988], [7.71, 10.076, 7.924], [2.051, 8.952, 11.066], [2.646, 6.479, 12.729], [2.926, 2.761, 8.403], [8.186, 3.61, 5.238], [1.425, 3.113, 6.149], [5.883, 8.941, 10.009], [9.458, 2.008, 13.655], [6.668, 8.284, 15.116], [7.259, 8.346, 10.608], [6.926, 2.628, 11.439], [6.306, 0.218, 12.418], [4.212, 0.182, 15.005], [9.304, 6.249, 5.495], [7.235, 2.443, 5.913], [7.643, 9.903, 6.314], [7.726, 0.898, 5.622], [8.9, 3.079, 9.507], [2.19, 5.153, 11.841], [0.268, 4.088, 5.578], [0.856, 7.983, 5.68], [8.465, 4.843, 22.709], [9.022, 10.156, 17.083], [1.92, 3.09, 22.333], [8.835, 3.311, 14.306], [8.462, 1.344, 22.705], [0.449, 10.092, 20.948], [9.835, 8.341, 21.234], [3.929, 0.489, 16.632], [6.9, 4.49, 18.728], [0.447, 3.093, 20.946], [5.934, 8.109, 16.882], [9.668, 1.264, 19.098], [1.943, 3.455, 15.199], [3.172, 10.098, 20.75], [0.464, 1.521, 14.114], [1.921, 10.091, 22.335], [1.921, 6.59, 22.329], [7.172, 6.591, 22.337], [1.957, 8.516, 18.532], [2.442, 8.023, 15.63], [4.587, 8.343, 21.232], [3.44, 9.997, 18.505], [3.215, 8.343, 22.701], [7.965, 9.941, 18.7], [8.57, 2.883, 18.538], [9.688, 8.634, 19.132], [7.168, 3.09, 22.334], [2.156, 6.284, 16.887], [5.837, 1.423, 17.222], [1.102, 4.521, 16.595], [0.772, 1.342, 22.761], [3.879, 8.414, 16.941], [3.216, 4.84, 22.7], [9.835, 1.341, 21.234], [0.345, 9.758, 17.887], [6.024, 8.345, 22.762], [5.697, 3.09, 20.944], [5.1, 6.27, 17.25], [7.126, 1.407, 18.781], [4.028, 6.109, 13.484], [7.337, 9.642, 13.832], [3.174, 6.593, 20.746], [4.577, 3.084, 17.167], [5.7, 6.593, 20.947], [4.582, 1.34, 21.234], [0.774, 4.844, 22.759], [9.575, 4.827, 19.096], [8.423, 10.092, 20.75], [7.17, 10.091, 22.334], [9.833, 4.842, 21.234], [8.466, 8.341, 22.707], [5.962, 4.53, 16.663], [0.774, 8.339, 22.76], [3.4, 6.754, 18.545], [8.049, 6.033, 18.688], [3.603, 9.265, 14.518], [7.239, 2.854, 16.692], [4.295, 1.444, 19.048], [4.039, 4.882, 19.161], [8.422, 6.591, 20.751], [0.45, 6.591, 20.94], [6.023, 4.841, 22.758], [7.344, 7.898, 18.301], [2.071, 3.415, 17.922], [4.586, 4.841, 21.23], [6.021, 1.341, 22.76], [3.168, 3.087, 20.746], [3.214, 1.343, 22.709], [9.835, 3.538, 16.905], [8.419, 3.095, 20.75], [7.812, 5.536, 16.557], [5.702, 10.092, 20.941], [5.741, 4.548, 14.633], [4.534, 8.284, 19.208], [2.016, 2.653, 12.112], [6.034, 9.95, 17.75], [3.3, 1.369, 14.415], [8.519, 4.65, 11.366], [9.496, 8.488, 13.962], [8.742, 0.573, 13.905], [1.998, 2.327, 13.811], [10.256, 6.879, 14.004], [1.799, 0.604, 17.969], [0.188, 10.021, 14.146], [5.831, 0.408, 15.08], [3.551, 3.19, 18.882], [2.624, 1.996, 16.6], [0.097, 5.191, 11.165], [9.838, 8.43, 11.783], [8.874, 4.395, 15.664]]}, "structure_after_r2SCAN": {"cell_angstrom": [10.5, 10.5, 28.0], "elements": "O O O Si O O Si Si O O O O O O Si O O Si Si O O O Si O O Si Si Si Si O O O Si Si O O O O O O O O O Si O Si O O O O O O Si Si Si O Si O Si O Si O O Si O Si Si O O O O O O O Hf O O O Hf O O O Hf O O O O Hf Hf Hf O Hf Hf Hf O Hf Hf O Hf O Hf Hf O O O Hf Hf O O O O O Hf O O O Hf O O O Hf Hf O Hf O Hf Hf O O O O O O O O O Hf O O O O O O O O O O O O O O O Al Al O Mg O Al Mg Mg Mg Al", "tags": "001010111011001110000110000011110101011110001100110011000111111100001100212122211211121222112121112111212212211112122212222121111112221122221212111111111111111111", "positions_angstrom": [[1.993, 1.491, 8.833], [4.124, 2.274, 7.436], [7.744, 8.356, 12.084], [9.264, 4.665, 5.912], [8.791, 8.935, 9.952], [5.684, 2.677, 5.404], [4.801, 9.993, 9.501], [5.294, 4.963, 13.108], [8.004, 0.769, 10.23], [8.797, 4.752, 7.466], [10.55, 5.552, 15.104], [0.733, 5.74, 9.511], [2.145, 7.383, 7.896], [10.11, 0.345, 8.588], [7.241, 5.39, 10.73], [10.328, 6.56, 12.25], [3.412, 3.523, 9.769], [0.971, 0.713, 7.825], [4.201, 2.12, 5.83], [4.209, 0.537, 5.468], [8.827, 8.846, 5.921], [4.514, 3.792, 12.269], [8.71, 10.338, 9.13], [0.707, 1.694, 6.542], [6.186, 9.282, 5.901], [2.077, 8.446, 6.663], [9.853, 7.606, 6.231], [4.667, 9.713, 6.289], [3.169, 3.706, 11.362], [6.26, 5.592, 11.963], [1.862, 7.011, 13.828], [6.77, 4.522, 9.41], [0.854, 7.152, 8.86], [8.579, 2.992, 11.022], [7.365, 2.613, 7.535], [3.001, 7.613, 11.518], [4.688, 10.034, 7.877], [3.348, 9.712, 10.177], [1.437, 9.263, 15.688], [0.971, 8.37, 9.987], [1.236, 9.545, 12.151], [10.065, 7.369, 7.857], [2.804, 2.816, 5.257], [7.881, 3.848, 8.453], [5.351, 0.931, 10.07], [6.617, 1.054, 11.091], [1.689, 9.894, 7.268], [1.978, 3.761, 7.534], [9.823, 2.357, 11.816], [7.516, 6.791, 10.029], [3.549, 8.567, 5.988], [7.71, 10.076, 7.924], [2.175, 8.921, 10.996], [2.789, 6.456, 12.589], [2.926, 2.761, 8.403], [8.186, 3.61, 5.238], [1.425, 3.113, 6.149], [5.968, 8.912, 9.965], [9.78, 1.979, 13.434], [6.962, 8.219, 14.912], [7.354, 8.299, 10.535], [7.071, 2.579, 11.496], [6.448, 0.088, 12.325], [4.646, 0.183, 14.731], [9.304, 6.249, 5.495], [7.235, 2.443, 5.913], [7.643, 9.903, 6.314], [7.726, 0.898, 5.622], [8.935, 3.078, 9.446], [2.31, 5.101, 11.781], [0.268, 4.088, 5.578], [0.856, 7.983, 5.68], [9.087, 4.807, 22.373], [9.522, 10.121, 16.782], [2.542, 3.054, 21.997], [9.168, 3.306, 14.052], [9.084, 1.308, 22.369], [1.071, 10.055, 20.612], [10.457, 8.304, 20.898], [4.41, 0.474, 16.356], [7.502, 4.494, 18.486], [1.069, 3.056, 20.61], [6.363, 8.072, 16.718], [10.266, 1.202, 18.76], [2.318, 3.446, 14.986], [3.794, 10.062, 20.414], [0.761, 1.495, 13.953], [2.543, 10.055, 21.999], [2.543, 6.554, 21.993], [7.794, 6.555, 22.001], [2.465, 8.542, 18.305], [2.886, 8.035, 15.349], [5.209, 8.307, 20.895], [3.965, 9.976, 18.21], [3.837, 8.307, 22.365], [8.474, 9.882, 18.395], [9.099, 2.824, 18.244], [10.224, 8.58, 18.805], [7.79, 3.054, 21.998], [2.581, 6.289, 16.628], [6.342, 1.393, 16.915], [1.512, 4.511, 16.413], [1.394, 1.306, 22.425], [4.319, 8.414, 16.657], [3.838, 4.804, 22.363], [10.457, 1.305, 20.898], [0.864, 9.823, 17.668], [6.646, 8.309, 22.426], [6.319, 3.054, 20.607], [5.504, 6.257, 16.956], [7.689, 1.362, 18.453], [4.158, 6.12, 13.399], [7.644, 9.583, 13.688], [3.796, 6.557, 20.409], [5.043, 3.03, 16.864], [6.322, 6.557, 20.611], [5.204, 1.304, 20.898], [1.396, 4.808, 22.423], [10.223, 4.835, 18.722], [9.045, 10.056, 20.414], [7.792, 10.055, 21.997], [10.455, 4.806, 20.898], [9.088, 8.305, 22.371], [6.389, 4.53, 16.481], [1.396, 8.302, 22.424], [3.868, 6.728, 18.249], [8.66, 6.027, 18.366], [4.048, 9.269, 14.229], [7.719, 2.886, 16.413], [4.883, 1.424, 18.735], [4.643, 4.838, 18.826], [9.044, 6.555, 20.415], [1.072, 6.555, 20.604], [6.645, 4.805, 22.422], [7.856, 7.861, 18.049], [2.572, 3.43, 17.685], [5.208, 4.805, 20.893], [6.643, 1.305, 22.424], [3.79, 3.051, 20.41], [3.836, 1.307, 22.373], [10.285, 3.411, 16.614], [9.041, 3.059, 20.413], [8.231, 5.533, 16.277], [6.324, 10.056, 20.605], [5.984, 4.566, 14.485], [5.097, 8.219, 18.864], [2.246, 2.571, 11.965], [6.525, 9.939, 17.478], [3.689, 1.367, 14.188], [8.599, 4.642, 11.308], [9.699, 8.485, 13.889], [9.034, 0.559, 13.625], [2.31, 2.266, 13.656], [10.478, 6.878, 13.925], [2.357, 0.632, 17.727], [0.429, 9.997, 14.05], [6.278, 0.443, 14.852], [4.088, 3.165, 18.579], [3.128, 2.012, 16.341], [0.182, 5.111, 11.154], [9.991, 8.384, 11.689], [9.254, 4.301, 15.459]]}, "run_times": ["melt and quench of 2 cells with the learned potential PET-MAD, 64 runs (162 atoms): 2,383 to 5,736 s each on 4 vCPUs (AMD EPYC, Intel Xeon).", "r²SCAN relaxation, 128 runs (162 atoms): 90 to 1,083 s each on 16 vCPUs (AMD EPYC, Intel Xeon).", "HSE06 single point, 4 runs (162 atoms): 473 to 665 s each on 16 vCPUs (AMD EPYC, Intel Xeon)."]}